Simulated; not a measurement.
{"formula": "Na2UBr6", "space_group": "P-3m1", "property": "magnetic ground state among collinear orders", "method": {"name": "r²SCAN+U (U = 1 eV on uranium)", "program": "dft", "known_error": "On oxides and halides of Ce and uranium we have tested it on only two measured magnets, which are too few to give its error."}, "notes": ["The moments are spins alone, and a site's is that within a sphere whose radius is about 0.4 of its atom's shortest bond.", "A label such as U1 counts that element's sites, in the structure's order.", "The values with spin–orbit coupling rest on a further run, with no atom moved and the spins started along c. All the others leave it out.", "A real form can lie above another if it is made at high pressure or temperature. DFT can also misrank two forms, as r²SCAN puts rutile above anatase, and hcp Co above bcc.", "The moments on uranium are the spins alone, without the orbital moment, which opposes the spin and is usually as large or larger. The real moments on uranium, and their order, may be quite different, or they may vanish.", "In our tests on UO₂, CeO₂ and CeF₃, the gap in r²SCAN+U was about 1 to 3 eV too narrow (against the measured gaps in Chen and Kaltsoyannis, J. Phys. Chem. C 126, 11426, 2022; Lukens et al., Chemical Science, 2023; and Itoh et al., Journal of Luminescence, 2009).", "With spin–orbit coupling a gap in r²SCAN+U is usually too narrow, so it needn't be nearer the real one than the gap without."], "caution": "Some of these results are doubtful; see the notes after them.", "structure": {"cell": {"a": 12.527, "c": 6.575}, "sites": [["Na", "6g", 0.3378, 0, 0], ["U", "1a", 0, 0, 0], ["U", "2d", "1/3", "2/3", 0.4994], ["Br", "6i", 0.1067, 0.8933, 0.239], ["Br", "6i", 0.2272, 0.7728, 0.7395], ["Br", "6i", 0.4393, 0.5607, 0.2559]], "relaxed_in": "r²SCAN+U (U = 1 eV on uranium)", "starting_structure": "a measured one from the Crystallography Open Database"}, "values": {"magnetic_order": "ferromagnetic", "kind_of_order_is_decided_in_this_method": false, "net_moment_μB_per_formula_unit": 2.0, "magnetisation_T": 0.078, "site_moments_μB": {"U1": 1.94, "U2": 1.96}, "with_spin_orbit": {"sizes_of_spin_moments_μB": {"U": 1.84}, "net_spin_moment_μB_per_formula_unit": 1.9}, "without_it_on_the_same_k_points": {"sizes_of_spin_moments_μB": {"U": 1.96}, "net_spin_moment_μB_per_formula_unit": 2.0}, "list_of_orders": [{"order": "spins opposed in all of the U1–U1 pairs at 6.58 Å, 2/3 of the U2–U2 pairs at 7.23 Å and half of the U1–U2 pairs at 7.93 Å", "energy_meV_per_magnetic_atom": -0.1}, {"order": "spins opposed in all of the U1–U1 pairs at 6.58 Å, all of the U2–U2 pairs at 7.23 Å and none of the U1–U2 pairs at 7.93 Å", "energy_meV_per_magnetic_atom": -0.1}, {"order": "spins opposed in all of the U1–U1 pairs at 6.58 Å, 1/3 of the U2–U2 pairs at 7.23 Å and half of the U1–U2 pairs at 7.93 Å", "energy_meV_per_magnetic_atom": -0.1}, {"order": "parallel spins", "energy_meV_per_magnetic_atom": 0}]}, "ground_state": {"method": "r²SCAN+U", "program": "dft", "energy_above_hull_meV_per_atom": 10}, "notes_on_the_results": {"notes": ["By their coarse meshes of k-points, the list's energies can be several meV off.", "The lowest orders that were compared lie within 1 meV per magnetic atom of each other, so in this method the crystal would order only below about 10 K, if at all, unless other pairs of spins couple more strongly.", "The crystal lies 10 meV per atom above another structure of this formula, one built by analogy with a form of Li₂UBr₆, in space group P-31m.", "The magnetic order is undecided, since the lowest states are too close to rank with confidence. One of them has opposed spins and no net moment, and the values are for another.", "No state is clearly lower than this one, of those found from 15 collinear starts. The list's distances and energies, per U, are from rougher runs with fewer k-points, on the structure relaxed from parallel spins. With the full k-points, and relaxed only where that promised a gain, the best other state lies 0.1 meV per U lower. That is so slight that parallel spins are shown by convention. In the rougher runs, an opposed order at 0.0 meV per U has a gap in r²SCAN+U that is 0.05 eV wider than parallel spins'. The list leaves out further states, from 0.0 up.", "An order of the f orbitals shifts atoms by up to 0.02 Å, which is averaged out in the structure that is given. Before that averaging, U1 has 6 Br (4 at 2.79 and 2 at 2.82 Å).", "The electrons with a U may settle in several states, and this is the lowest that a search found in this cell. The orbitals with a U have less symmetry than the starting structure, and the atoms were free to follow. A run that starts from free atoms' orbitals, with high parallel spins, ends instead in a metal. That lies 17 meV per atom above the lowest state that a search of the orbitals finds, with both on a starting guess that a learned potential had relaxed and DFT hadn't."]}}